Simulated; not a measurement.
{"series": "Permittivity and gap: Ruddlesden–Popper Sr₂TiO₄ with n times 1 Zr for Ti, in the lowest arrangement found, stress-free", "what_changes": "the share", "about": "These values are gathered from the members' own records, and the series may have further members that aren't given here. A pair of members is compared in the methods that have both. The methods disagree on it if two put it in opposite orders, each by more than any stated margin, and it's otherwise too close to tell if one is within that margin. Signs are counted likewise. A percentage is null where the mean size is within the margin. Agreement between methods doesn't show that they're right.", "quantities": [{"quantity": "1000 over the mean static permittivity", "methods_and_checks": [{"for": ["n = 0"], "about": "DFT in VASP at 0 K, in small ordered cells, from structures that the learned potential PET-MAD proposed. Each functional has its own relaxations. A ferroelectric cell's permittivity is that of one frozen domain. So a dopant or strain that makes it more polar can lower it here, and yet raise it at room temperature, by bringing the Curie point nearer. No such permittivity has a check against measurements. Of the checks against measurements that bear on such cells, r²SCAN+rVV10 passed 2 and missed 2, as the members' records say."}, {"for": ["n = 1 in 4 formula units, Sr₈Ti₃ZrO₁₆", "n = 2 in 4 formula units, Sr₈Ti₂Zr₂O₁₆"], "about": "DFT in VASP at 0 K, in small ordered cells, from structures that the learned potential PET-MAD proposed. Each functional has its own relaxations. A ferroelectric cell's permittivity is that of one frozen domain. So a dopant or strain that makes it more polar can lower it here, and yet raise it at room temperature, by bringing the Curie point nearer. No such permittivity has a check against measurements. Of the checks against measurements that bear on such cells, r²SCAN+rVV10 passed 2 and missed 3, as the members' records say. It missed the check of changes with doping and alloying. A doped cell is one arrangement in one shape of cell, either of which can decide the sign of a change."}], "members": [{"member": "n = 0", "r²SCAN+rVV10": 18.8, "PBEsol": 15.4, "LDA": 19.5}, {"member": "n = 1 in 4 formula units, Sr₈Ti₃ZrO₁₆", "r²SCAN+rVV10": 15.4, "PBEsol": 10.6, "LDA": 16.4}, {"member": "n = 2 in 4 formula units, Sr₈Ti₂Zr₂O₁₆", "r²SCAN+rVV10": 30.7, "PBEsol": 29.5, "LDA": 33.5}], "agreement": {"margin": 0.4, "all methods": {"on_each_member's_sign": {"agree": 3, "disagree": 0}, "on_each_pair's_order": {"agree": 3, "disagree": 0}}, "PBEsol against r²SCAN+rVV10": {"on_each_member's_sign": {"agree": 3, "disagree": 0}, "on_each_pair's_order": {"agree": 3, "disagree": 0}, "mean_difference": -3.13, "mean_absolute_difference_as_percent_of_the_mean_size": 14.5, "mean_absolute_difference_in_changes_between_members_as_percent_of_their_mean_size": 23.5}, "LDA against r²SCAN+rVV10": {"on_each_member's_sign": {"agree": 3, "disagree": 0}, "on_each_pair's_order": {"agree": 3, "disagree": 0}, "mean_difference": 1.5, "mean_absolute_difference_as_percent_of_the_mean_size": 6.9, "mean_absolute_difference_in_changes_between_members_as_percent_of_their_mean_size": 13.7}}}, {"quantity": "the permittivity between fields of ±1 MV/cm along the most polarisable axis", "methods_and_checks": [{"for": ["n = 0"], "about": "DFT in VASP at 0 K, in small ordered cells, from structures that the learned potential PET-MAD proposed. Each functional has its own relaxations. Of the checks against measurements that bear on such cells, r²SCAN+rVV10 passed none and missed 1, as the members' records say."}, {"for": ["n = 1 in 4 formula units, Sr₈Ti₃ZrO₁₆", "n = 2 in 4 formula units, Sr₈Ti₂Zr₂O₁₆"], "about": "DFT in VASP at 0 K, in small ordered cells, from structures that the learned potential PET-MAD proposed. Each functional has its own relaxations. Of the checks against measurements that bear on such cells, r²SCAN+rVV10 passed none and missed 1, as the members' records say. A doped cell is one arrangement in one shape of cell, either of which can decide the sign of a change."}], "members": [{"member": "n = 0", "r²SCAN+rVV10": 67.4, "PBEsol": 82.1, "LDA": 65.8}, {"member": "n = 1 in 4 formula units, Sr₈Ti₃ZrO₁₆", "r²SCAN+rVV10": 73.8, "PBEsol": 91.3, "LDA": 73.7}, {"member": "n = 2 in 4 formula units, Sr₈Ti₂Zr₂O₁₆", "r²SCAN+rVV10": 39.7, "PBEsol": 41.1, "LDA": 36.2}], "agreement": {"margin": 2.2, "all methods": {"on_each_member's_sign": {"agree": 3, "disagree": 0}, "on_each_pair's_order": {"agree": 3, "disagree": 0}}, "PBEsol against r²SCAN+rVV10": {"on_each_member's_sign": {"agree": 3, "disagree": 0}, "on_each_pair's_order": {"agree": 3, "disagree": 0}, "mean_difference": 11.2, "mean_absolute_difference_as_percent_of_the_mean_size": 18.6, "mean_absolute_difference_in_changes_between_members_as_percent_of_their_mean_size": 47.2}, "LDA against r²SCAN+rVV10": {"on_each_member's_sign": {"agree": 3, "disagree": 0}, "on_each_pair's_order": {"agree": 3, "disagree": 0}, "mean_difference": -1.73, "mean_absolute_difference_as_percent_of_the_mean_size": 2.9, "mean_absolute_difference_in_changes_between_members_as_percent_of_their_mean_size": 10.0}}}, {"quantity": "the gap, in eV", "methods_and_checks": [{"for": ["n = 0"], "about": "DFT in VASP at 0 K, in small ordered cells, from structures that the learned potential PET-MAD proposed. Each functional has its own relaxations, but for the hybrids and any G₀W₀, which are on the r²SCAN+rVV10 structures. Of the checks against measurements that bear on such cells, HSE06 passed 1 and missed none, as the members' records say."}, {"for": ["n = 1 in 4 formula units, Sr₈Ti₃ZrO₁₆", "n = 2 in 4 formula units, Sr₈Ti₂Zr₂O₁₆"], "about": "DFT in VASP at 0 K, in small ordered cells, from structures that the learned potential PET-MAD proposed. Each functional has its own relaxations, but for the hybrids and any G₀W₀, which are on the r²SCAN+rVV10 structures. Of the checks against measurements that bear on such cells, HSE06 passed 1 and missed none, as the members' records say. A doped cell is one arrangement in one shape of cell, either of which can decide the sign of a change."}], "members": [{"member": "n = 0", "r²SCAN+rVV10": 2.43, "PBEsol": 2.0, "LDA": 1.99, "HSE06": 3.55, "dielectric-dependent hybrid": 3.82, "G₀W₀": 4.24}, {"member": "n = 1 in 4 formula units, Sr₈Ti₃ZrO₁₆", "r²SCAN+rVV10": 2.43, "PBEsol": 2.01, "LDA": 2.02, "HSE06": 3.55, "dielectric-dependent hybrid": 3.91}, {"member": "n = 2 in 4 formula units, Sr₈Ti₂Zr₂O₁₆", "r²SCAN+rVV10": 3.0, "PBEsol": 2.58, "LDA": 2.58, "HSE06": 4.12, "dielectric-dependent hybrid": 4.57}], "agreement": {"margin": 0.02, "all methods": {"on_each_member's_sign": {"agree": 3, "disagree": 0}, "on_each_pair's_order": {"agree": 2, "disagree": 0, "too_close_to_tell": 1}}, "PBEsol against r²SCAN+rVV10": {"on_each_member's_sign": {"agree": 3, "disagree": 0}, "on_each_pair's_order": {"agree": 2, "disagree": 0, "too_close_to_tell": 1}, "mean_difference": -0.423, "mean_absolute_difference_as_percent_of_the_mean_size": 16.2, "mean_absolute_difference_in_changes_between_members_as_percent_of_their_mean_size": 1.8}, "LDA against r²SCAN+rVV10": {"on_each_member's_sign": {"agree": 3, "disagree": 0}, "on_each_pair's_order": {"agree": 2, "disagree": 0, "too_close_to_tell": 1}, "mean_difference": -0.423, "mean_absolute_difference_as_percent_of_the_mean_size": 16.2, "mean_absolute_difference_in_changes_between_members_as_percent_of_their_mean_size": 5.3}, "HSE06 against r²SCAN+rVV10": {"on_each_member's_sign": {"agree": 3, "disagree": 0}, "on_each_pair's_order": {"agree": 2, "disagree": 0, "too_close_to_tell": 1}, "mean_difference": 1.12, "mean_absolute_difference_as_percent_of_the_mean_size": 42.7, "mean_absolute_difference_in_changes_between_members_as_percent_of_their_mean_size": 0.0}, "dielectric-dependent hybrid against r²SCAN+rVV10": {"on_each_member's_sign": {"agree": 3, "disagree": 0}, "on_each_pair's_order": {"agree": 2, "disagree": 0, "too_close_to_tell": 1}, "mean_difference": 1.48, "mean_absolute_difference_as_percent_of_the_mean_size": 56.5, "mean_absolute_difference_in_changes_between_members_as_percent_of_their_mean_size": 31.6}}}]}